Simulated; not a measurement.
{"formula": "ZnSb2O6", "space_group": "P4_2/mnm", "property": "the gap in a hybrid whose share of exact exchange follows the crystal's screening", "method": {"name": "a dielectric-dependent hybrid, starting from the crystal as relaxed in r²SCAN", "program": "dft", "run_in": "DD-r²SCANH with spin–orbit coupling", "in_general": "DD-r²SCANH is r²SCAN with a share 1/ε∞ of exact exchange at every range. Elements beyond Ni bring spin–orbit coupling, except beside some lanthanides. Zero-point motion, narrowing wide gaps by up to 1 eV, is omitted. Allowing for both, over 39 solids (Riemelmoser et al., 2026, Nat. Commun. 17, 8323) its mean error was 0.1 eV for gaps under 4.5 eV and 0.4 above. HSE06 rivals it only below 2 eV. The DFT code gives the permittivity and the levels, and our own scripts find the band edges among them.", "caveats": ["This hybrid has no fitted number, but its authors chose r²SCAN as its base by agreement with measured band gaps, and this crystal may have been among those compared."]}, "notes": ["The DFT code calculated the crystal as relaxed in r²SCAN, with no atom moved, in the dielectric-dependent hybrid DD-r²SCANH, which here is r²SCAN with 23.7% exact exchange at every range."], "structure": {"cell": {"a": 4.682, "c": 9.294}, "sites": [["Zn", "2a", 0, 0, 0], ["Sb", "4e", 0, 0, 0.3322], ["O", "4f", 0.3111, 0.3111, 0], ["O", "8j", 0.3007, 0.3007, 0.3267]], "relaxed_in": "r²SCAN", "starting_structure": "a measured one from the Crystallography Open Database"}, "values": {"band_gap_by_DD-r²SCANH_in_eV": 3.83, "excess_of_the_least_direct_gap_over_the_band_gap_by_DD-r²SCANH_in_eV": 0, "electronic_permittivity_by_r²SCAN": 4.21}, "notes_on_the_results": {"notes": ["That share is the inverse of the electronic permittivity, which by perturbation theory in r²SCAN is 4.21, the mean of the principal values 4.10, 4.10 and 4.44.", "Band gap in DD-r²SCANH, with spin–orbit coupling: 3.83 eV, direct, at Γ. Without the coupling the band gap is 3.82 eV."]}, "run_times": {"this_calculation": ["r²SCAN DFPT permittivity and Born charges with their ground state (18 atoms, 64 k-points, further k-points of its own for the field's response): 34 s on 16 vCPUs (AMD EPYC).", "r²SCAN-based global hybrid single point with band energies (18 atoms, 75 k-points, bands at 6 k-points): 1.8 min on 16 vCPUs (Intel Xeon).", "r²SCAN+SOC single point with band energies (18 atoms, 36 k-points, with a search for the band edges over many further k-points): 8 s on 16 vCPUs (AMD EPYC).", "r²SCAN-based global hybrid+SOC single point with band energies (18 atoms, 75 k-points, bands at 1 k-point): 4.1 min on 32 vCPUs (Intel Xeon).", "Together these used 2.9 vCPU-hours."]}}